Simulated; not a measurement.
{"formula": "Cu3AgZn2", "space_group": "C2/m", "property": "optical response and colour of a metal", "method": {"name": "r²SCAN", "program": "dft", "known_error": "In our tests on 21 metals, its reflectance near 633 nm missed the measured one by 4 percentage points in the median, but by 19 to 28 in copper, TiN and AuAl₂, and in an earlier test by 38 in VN."}, "notes": ["The spectrum is that of independent particles, without local fields or spin–orbit coupling. The free electrons' damping isn't calculated, but taken as 0.1 eV. The transitions between bands are smeared by 0.1 eV, and their lifetimes, which would smooth peaks and dips, are left out.", "A reflectance is a flat surface's at normal incidence, and the colour is that of its mirror reflection in daylight. They and ε are means over polarisations. The film is free-standing and has that mean ε, and the sunlight is AM1.5G. The sphere is far smaller than the wavelength, and a value for a range is a mean over photon energy. The dip is the lowest clear local minimum from 390 to 750 nm, and its place is only rough.", "r²SCAN puts the filled d bands of Cu too high, so any transitions from them begin too low, in a true metal by some tenths of an eV.", "The lowest plasmon is taken as the first energy at which ε₁ rises through zero with an ε₂ under 2, or under 5 if that zero is sharp. The strongest peak of energy loss can lie far higher. Over 8 eV ε₁ often grazes zero, so the plasmon can be many eV wide, and another zero could have counted. Its energy hasn't been tested against measurement."], "values": {"unscreened_plasma_energy_of_free_electrons_eV": 8.27, "least_unscreened_plasma_energy_over_polarisations_eV": 7.36, "polarisation_of_plasmon_and_onset": "in the direction in which the crystal conducts best", "lowest_plasmon_eV": 10.2, "interband_onset_eV": null, "reflectance_percent": {"450 nm": 48, "550 nm": 76, "633 nm": 93, "650 nm": 94}, "permittivity_at_633_nm": {"ε1": -16, "ε2": 2.6}, "dip_in_reflectance": {"wavelength_nm": 440, "reflectance_percent": 48}, "interband_ε2": {"0.5 eV": 105, "0.75 eV": 33, "1 eV": 11, "1.25 eV": 5.4, "1.5 eV": 3.1, "2 eV": 1.7, "3 eV": 8.7, "5 eV": 4.6}, "plasmonic_quality_−ε1/ε2_at_633_nm": 6.2, "colour_CIELAB": {"L*": 90, "a*": 7, "b*": 24, "C*": 25}, "sunlight_absorbed_by_an_opaque_piece_percent": 16, "daylight_through_a_10_nm_film_percent": 54, "width_of_hyperbolic_range_eV": 0.0, "absorption_of_a_small_sphere_in_water_um2_per_um3": {"400 to 700 nm": 27, "700 to 1350 nm": 0.63}, "mean_interband_ε2_from_800_to_2500_nm": 25}, "structure": {"cell": {"a": 13.68, "b": 3.569, "c": 7.772, "beta": 123.49}, "sites": [["Cu", "4i", 0.0804, 0, 0.19], ["Cu", "4i", 0.2485, 0, 0.1178], ["Cu", "4i", 0.418, 0, 0.0392], ["Ag", "4i", 0.4128, 0, 0.5407], ["Zn", "4i", 0.0908, 0, 0.7378], ["Zn", "4i", 0.261, 0, 0.6527]], "relaxed_in": "r²SCAN", "starting_structure": "a calculated one from the Alexandria database"}, "ground_state": {"method": "r²SCAN", "program": "dft", "energy_above_hull_meV_per_atom": 50, "magnetic_order": "none"}, "notes_on_the_results": {"notes": ["The free electrons' plasma energy is 8.27 eV (9.1 along b, 8.2 at 21° from c and 7.4 at 54° from a). The plasmon is given for light polarised in the direction in which the crystal conducts best. With the transitions between bands, the lowest plasmon lies at 10.20 eV, where that polarisation's ε₁ rises through zero and ε₂, with the free electrons' part, is 1.7.", "Up to 8 eV, the mean ε₂ of the transitions between bands has a local peak of 8.9 at 3.3 eV. For light polarised in the direction in which the crystal conducts best, the ε₂ of the transitions between bands is already over 1 at 0.3 eV, the lowest energy that is looked at, so no onset is given. But it falls under 1 higher up. Counting only energies below 5 eV, it stays there longest from 1.47 eV, and that stretch ends at 2.00 eV. A clear window, in which it stays under 1 just above the plasmon, is looked for only where the plasmon lies under 5 eV.", "At 633 nm, depending on the polarisation, the reflectance runs from 91 to 94%, a contrast of 3 points.", "Between 0.5 and 5 eV, a small sphere of it in water absorbs with its most prominent peak at 2.44 eV, where its cross-section for each volume is 43 μm² per μm³ and ε is −5.8 + 4.3i for the polarisation that absorbs most. By 5 eV that cross-section has risen further, to 112. The sphere's plasmon needs ε₁ near −3.5 and a small ε₂."]}, "run_times": {"this_property": ["r²SCAN single point with independent-particle optics (12 atoms, 400 k-points, 100-point k-mesh for the optics, 153 bands, k·p interpolation between the k-points): 41 s on 16 vCPUs (AMD EPYC)."]}}